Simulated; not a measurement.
{"formula": "Zr6In5Ga", "space_group": "Immm", "property": "electric field gradients and quadrupole couplings", "method": {"name": "r²SCAN", "program": "dft", "known_error": "In our tests on 74 crystals, 83 quadrupole couplings of various elements lay typically 10% from the measured ones, and within 25% four times in five, though small ones can be far off."}, "notes": ["The gradients are for atoms at rest. Vzz is the tensor's principal value of largest size. A coupling is the size of eQVzz/h, for the isotope's tabulated quadrupole moment Q (Stone, IAEA, INDC(NDS)-0833, 2021). A site's number counts its element's sites in the structure's order.", "Spin–orbit coupling is left out, which can move the gradients at and beside In. In our tests it moved some heavy elements' by next to nothing, and Bi's in Bi₂Se₃ by over half."], "values": {"sites": {"Zr1": {"Vzz_1e21_V_per_m2": 4.47, "asymmetry": 0.16, "isotope": "91Zr", "quadrupole_coupling_size_MHz": 19.0, "highest_NQR_line_MHz": 5.68}, "Zr2": {"Vzz_1e21_V_per_m2": 4.82, "asymmetry": 0.12, "isotope": "91Zr", "quadrupole_coupling_size_MHz": 20.5, "highest_NQR_line_MHz": 6.14}, "In1": {"Vzz_1e21_V_per_m2": -14.5, "asymmetry": 0.28, "isotope": "115In", "quadrupole_coupling_size_MHz": 271, "highest_NQR_line_MHz": 44.9}, "In2": {"Vzz_1e21_V_per_m2": -13.9, "asymmetry": 0.05, "isotope": "115In", "quadrupole_coupling_size_MHz": 260, "highest_NQR_line_MHz": 43.4}, "In3": {"Vzz_1e21_V_per_m2": -16.1, "asymmetry": 0.14, "isotope": "115In", "quadrupole_coupling_size_MHz": 301, "highest_NQR_line_MHz": 50.1}, "Ga": {"Vzz_1e21_V_per_m2": -8.87, "asymmetry": 0.21, "Vzz_axis": "along b", "isotope": "69Ga", "quadrupole_coupling_size_MHz": 36.7, "highest_NQR_line_MHz": 18.5}}}, "structure": {"cell": {"a": 4.424, "b": 8.745, "c": 13.274}, "sites": [["Zr", "4g", 0, 0.2697, 0], ["Zr", "8l", 0, 0.2407, 0.3354], ["In", "2b", 0, 0.5, 0.5], ["In", "4i", 0, 0, 0.1605], ["In", "4j", 0.5, 0, 0.3272], ["Ga", "2c", 0.5, 0.5, 0]], "relaxed_in": "r²SCAN", "starting_structure": "a calculated one from the Alexandria database"}, "ground_state": {"method": "r²SCAN", "program": "dft", "energy_above_hull_meV_per_atom": 33, "magnetic_order": "none"}, "notes_on_the_results": {"notes": ["By Löwdin's projections, Ga's p orbital along the axis of Vzz holds 0.95 electrons, and the two across it 0.73 each on average. These counts move charge from anions to cations, so they compare only between sites with like neighbours, and to about 0.03 electron. In our tests such counts followed large changes of a gradient, but not always those of about 10%.", "At Zr1, Zr2, In1, In2 and In3, a coarser mesh of k-points may change the gradient by up to a quarter, or by 0.04 × 10²¹ V/m² where it is small."]}, "run_times": {"this_property": ["r²SCAN single point with electric field gradients, 2 runs (12 atoms): 13 s (768 k-points) and 13 s (400 k-points) on 16 vCPUs (AMD EPYC).", "r²SCAN single point (12 atoms, 400 k-points): 16 s on 16 vCPUs (AMD EPYC).", "Together these used 11 vCPU-minutes."]}}